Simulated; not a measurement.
{"formula": "Sc3Ni3In", "space_group": "Cmcm", "property": "optical response and colour of a metal", "method": {"name": "r²SCAN", "program": "dft", "known_error": "In our tests on 21 metals, its reflectance near 633 nm missed the measured one by 4 percentage points in the median, but by 19 to 28 in copper, TiN and AuAl₂, and in an earlier test by 38 in VN."}, "notes": ["The spectrum is that of independent particles, without local fields or spin–orbit coupling. The free electrons' damping isn't calculated, but taken as 0.1 eV. The transitions between bands are smeared by 0.1 eV, and their lifetimes, which would smooth peaks and dips, are left out.", "A reflectance is a flat surface's at normal incidence, and the colour is that of its mirror reflection in daylight. They and ε are means over polarisations. The film is free-standing and has that mean ε, and the sunlight is AM1.5G. The sphere is far smaller than the wavelength, and a value for a range is a mean over photon energy.", "The lowest plasmon is taken as the first energy at which ε₁ rises through zero with an ε₂ under 2, or under 5 if that zero is sharp. The strongest peak of energy loss can lie far higher. Over 8 eV ε₁ often grazes zero, so the plasmon can be many eV wide, and another zero could have counted. Its energy hasn't been tested against measurement."], "structure": {"cell": {"a": 4.233, "b": 9.114, "c": 12.342}, "sites": [["Sc", "4c", 0, 0.0274, 0.25], ["Sc", "8f", 0, 0.3072, 0.1084], ["Ni", "4c", 0, 0.7476, 0.25], ["Ni", "8f", 0, 0.398, 0.5976], ["In", "4a", 0, 0, 0]], "relaxed_in": "r²SCAN", "starting_structure": "a guess, made by putting other elements into a known structure and scaling its cell"}, "values": {"unscreened_plasma_energy_of_free_electrons_eV": 3.16, "least_unscreened_plasma_energy_over_polarisations_eV": 2.09, "polarisation_of_plasmon_and_onset": "along a", "lowest_plasmon_eV": 13.35, "interband_onset_eV": null, "reflectance_percent": {"450 nm": 51, "550 nm": 52, "633 nm": 53, "650 nm": 53}, "permittivity_at_633_nm": {"ε1": -0.89, "ε2": 19}, "interband_ε2": {"0.5 eV": 80, "0.75 eV": 53, "1 eV": 37, "1.25 eV": 28, "1.5 eV": 22, "2 eV": 19, "3 eV": 12, "5 eV": 6.9}, "plasmonic_quality_−ε1/ε2_at_633_nm": 0.05, "colour_CIELAB": {"L*": 77, "a*": 0, "b*": 2, "C*": 2}, "sunlight_absorbed_by_an_opaque_piece_percent": 41, "daylight_through_a_10_nm_film_percent": 25, "width_of_hyperbolic_range_eV": 0.0, "absorption_of_a_small_sphere_in_water_um2_per_um3": {"400 to 700 nm": 17, "700 to 1350 nm": 6.1}, "mean_interband_ε2_from_800_to_2500_nm": 41}, "ground_state": {"method": "r²SCAN", "program": "dft", "energy_above_hull_meV_per_atom": 70, "magnetic_order": "none"}, "notes_on_the_results": {"notes": ["The free electrons' plasma energy is 3.16 eV (4.3 along a, 2.1 along b and 2.7 along c). The plasmon is given for light polarised along a, where the crystal conducts best. That polarisation's ε₁ first rises through zero at 1.91 eV, but with an ε₂ of 11 that is too damped to count as a plasmon. The lowest zero that is sharp, or has little loss, is the plasmon at 13.35 eV.", "For light polarised along a, the ε₂ of the transitions between bands is already over 1 at 0.3 eV, the lowest energy that is looked at, so no onset is given. A clear window, in which it stays under 1 just above the plasmon, is looked for only where the plasmon lies under 5 eV.", "At 633 nm, by axis, ε is 0.48 + 11i along a, 0.99 + 24i along b and −4.1 + 22i along c. Depending on the polarisation, it reflects 43% along a, 56% along b and 59% along c, a contrast of 16 points.", "The absorption of a small sphere of it in water has no strong, clear peak between 0.5 and 5 eV, but rises to 75 μm² per μm³ by 5 eV. The sphere's plasmon needs ε₁ near −3.5 and a small ε₂.", "From 1.79 eV to 3.59 eV, ε₁ is negative for one polarisation and positive for another, and that is the widest of several such stretches. But to count as hyperbolic it has to be larger in size than ε₂ in both, and no such range is 0.05 eV wide. Within that stretch it comes nearest at 3.08 eV, where ε is 2.5 + 12i along a, −3.2 + 13i along b and −4.5 + 12i along c."]}, "run_times": {"this_property": ["r²SCAN single point with independent-particle optics (14 atoms, 240 k-points, 120-point k-mesh for the optics, 233 bands, k·p interpolation between the k-points): 4.6 min on 4 vCPUs (Intel Xeon)."]}}